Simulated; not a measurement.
{"formula": "Ti5WRu6", "space_group": "Immm", "property": "Bader charges", "method": {"name": "r²SCAN, with Bader's analysis of the density", "program": "our DFT code", "known_error": "In our tests on over 100 crystals, our DFT code's and VASP's mean charges of an element differed by 0.01 e in the median, and by about 0.3 e at most, in perchlorates, where our DFT code's match a calculation with all the electrons."}, "notes": ["Sites are numbered by element in the order of the structure's list, and are given only where an element's atoms differ by 0.05 e or more.", "A Bader charge is not an oxidation state: in a salt it's usually smaller, and in an alloy it also counts how the atoms share the space.", "Our own script averages the atoms' charges, and gives any maximum of the density on a bond between two like atoms of a non-metal or metalloid to those atoms.", "Electrons between the atoms, as in an electride, count as an atom's unless the density has a maximum there.", "The values leave out spin–orbit coupling."], "values": {"mean_charges_e": {"Ti": 1.45, "W": 0.5, "Ru": -1.29}, "charges_of_unlike_sites_e": {"Ru1": -1.23, "Ru2": -1.32}, "mean_basin_volumes_Å3": {"Ti": 9.1, "W": 15.1, "Ru": 18.9}}, "structure": {"cell": {"a": 4.34, "b": 6.144, "c": 13.021}, "sites": [["Ti", "2a", 0, 0, 0], ["Ti", "4i", 0, 0, 0.3355], ["Ti", "4j", 0.5, 0, 0.1683], ["W", "2d", 0.5, 0, 0.5], ["Ru", "4h", 0, 0.2527, 0.5], ["Ru", "8l", 0, 0.249, 0.1666]], "relaxed_in": "r²SCAN", "starting_structure": "a calculated one from the Alexandria database"}, "ground_state": {"method": "r²SCAN", "program": "our DFT code", "energy_above_hull_meV_per_atom": 53, "magnetic_order": "none"}, "run_times": {"this_property": ["Our DFT code, r²SCAN single point with Bader charges (12 atoms, 540 k-points): 18 s on 16 vCPUs (AMD EPYC)."]}}